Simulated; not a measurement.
{"formula": "CsRbPb2Sb2", "space_group": "P3m1", "property": "refractive index and optical absorption", "method": {"name": "r²SCAN with spin–orbit coupling, by independent particles, with the shift that would give HSE06's gap without the coupling, and without excitons, local fields or phonons", "program": "dft", "known_error": "In our tests it missed 15 measured gaps of compounds of Tl, Pb or Bi by 0.4 eV on average, mostly too low, and eight refractive indices were 4% too high."}, "notes": ["Each transition is smeared by 0.1 eV, which limits how well an onset is placed.", "The remaining notes are on the crystal's structure and ground state.", "The ground state's two gaps alone don't show whether spin–orbit coupling has inverted the bands.", "Without spin–orbit coupling, the gap in r²SCAN+rVV10 of a compound of Pb, Bi or Po can be far wider than the real one, as it is in PbTe and Bi₂Te₃.", "With spin–orbit coupling a gap in r²SCAN+rVV10 is usually too narrow, unless the bands are inverted, so it needn't be nearer the real one than the gap without."], "caution": "Some of these results are doubtful; see the notes after them.", "structure": {"cell": {"a": 4.591, "c": 13.497}, "sites": [["Cs", "1a", 0, 0, 0], ["Rb", "1b", "1/3", "2/3", 0.5007], ["Pb", "1c", "2/3", "1/3", 0.2159], ["Pb", "1c", "2/3", "1/3", 0.7013], ["Sb", "1a", 0, 0, 0.3211], ["Sb", "1b", "1/3", "2/3", 0.8065]], "relaxed_in": "r²SCAN+rVV10", "starting_structure": "a calculated one from the Open Quantum Materials Database"}, "values": {"refractive_index_at_long_wavelengths": 3.75, "electronic_permittivity": 14.1, "refractive_index_at_589_nm": 3.65, "refractive_index_at_589_nm_by_polarisation": {"across c": 3.96, "along c": 2.98}, "birefringence_at_long_wavelengths": 0.94, "birefringence_at_589_nm": 0.978, "abbe_number": null, "onset_of_direct_absorption_at_1_per_μm_eV": 0.38, "onset_above_band_gap_eV": 0.04, "onset_of_direct_absorption_at_10_per_μm_eV": 1.24, "direct_absorption_at_589_nm_per_μm": 28, "efficiency_of_an_ideal_solar_cell_0.5_μm_thick_by_direct_absorption_percent": 6.4}, "ground_state": {"method": "r²SCAN+rVV10", "program": "dft", "energy_above_hull_meV_per_atom": 14, "magnetic_order": "none"}, "notes_on_the_results": {"notes": ["Every transition is moved up by 0.10 eV, which without the coupling would make the least direct gap 0.83 eV, as in HSE06. The coupling narrows r²SCAN's least direct gap by 0.46 eV, to 0.28 eV, which the shift makes 0.38 eV. It narrows r²SCAN's band gap by 0.35 eV, and the same change turns the 0.68 eV in HSE06 into 0.33 eV.", "The polarisations' onsets lie close together: their spread, from where one reaches 1 per μm to where all do, is 0.01 eV.", "Up to 7 eV, the mean ε₂, smoothed by 0.1 eV, has peaks of 12 at 2.4 eV and 15 at 3.2 eV.", "Light of 589 nm lies above the direct gap, so the index there is the real part of a complex one, which we haven't tested and which can change fast with the wavelength. The mean index doesn't rise from 656 nm to 486, where it is 3.54 and 3.23, so it has no Abbe number.", "Sunlight (AM1.5G) offers 68.2 mA/cm² above the band gap of 0.33 eV, of which a film 500 nm thick on a mirror, with no reflection at its front, absorbs 66.0. With only the radiative loss of a perfect absorber with that gap, a film's efficiency would be 6.4%.", "Without the coupling, by the same functional and shift, absorption would reach 1 per μm at 0.83 eV, which is 0.15 eV above its band gap of 0.68 eV; at 589 nm the absorption would be 29 per μm and the index 3.69; a film's efficiency would be 19.4%.", "The coupling could be strong enough here to have inverted the bands, which this crystal's symmetry wouldn't show. If it has, this isn't an ordinary insulator's spectrum."]}, "run_times": {"this_property": ["r²SCAN single point, 2 runs (6 atoms): 6 s (50 k-points) and 11 s (192 k-points) on 4 vCPUs (Intel Xeon).", "r²SCAN single point with band energies, 5 runs (6 atoms, 144 k-points): from 9 s (bands at 3 k-points) to 20 s (bands at 70 k-points) on 4 vCPUs (Intel Xeon), summing to 67 s.", "HSE06 single point with band energies (6 atoms, 72 k-points, bands at 3 k-points): 37 s on 16 vCPUs (Intel Xeon).", "r²SCAN+SOC single point with band energies (6 atoms, 72 k-points, with a search for the band edges over many further k-points): 5 s on 16 vCPUs (AMD EPYC).", "r²SCAN+SOC ground state and band symmetries (6 atoms, 72 k-points): 41 s on 16 vCPUs (Intel Xeon).", "r²SCAN+SOC single point with independent-particle optics (6 atoms, 225 k-points, 6,075-point k-mesh for the optics, 160 bands): 3.3 min on 16 vCPUs (AMD EPYC).", "r²SCAN single point with independent-particle optics (6 atoms, 225 k-points, 6,075-point k-mesh for the optics, 80 bands): 95 s on 16 vCPUs (Intel Xeon).", "r²SCAN single point with independent-particle optics (6 atoms, 144 k-points, 80 bands, k·p interpolation between the k-points): 41 s on 4 vCPUs (Intel Xeon).", "Together these used 1.8 vCPU-hours."]}}